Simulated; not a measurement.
{"material": "amorphous SiO₂/largely crystalline HfO₂ with an oxide layer of 75% Ac and 25% Ce", "family": "dipole layers between amorphous silica and largely crystalline hafnia", "design": {"dopant": "Ac", "codopant": "Ce", "share": 25}, "added_cations_1e14_per_cm2": {"Ac": 5.44, "Ce": 1.81}, "method": "Learned potentials made this structure. NEP89 quenched the two films, and PET-MAD relaxed them, and then, with every mass set to 25 u, melted the middle of the stack at 5000 K, held it at 3200 K for 4.5 ps, cooled it to 1400 K in 9 ps and then to 100 K, and relaxed it. r²SCAN at 500 eV (PAW, Γ point, dipole correction) then relaxed it for up to 12 steps, towards 0.12 eV/Å. Atoms tagged 0 stayed where the potentials put them, and those tagged 2 moved as one body. The undoped stacks' and crystalline oxides' values were calculated beforehand in the DFT code, with the same PAW files. A threshold shift is the vacuum step of a blank, which is the same stack with a layer of HfO₂, less this stack's.", "check_against_measurements": "This method missed its check: for six elements, differences between mean shifts were 0.32 V off, where 0.25 was allowed and predicting no change gives 0.44. That supports a large change's direction, and not its size. The other quantities are unchecked. No measured shift was compared for Ac. No measured shift was compared for Ce.", "limits": "There is no silicon channel, gate metal or fixed charge, and the layer was put at the interface by hand. The potentials have no explicit long-range electrostatics. PET-MAD's energies favour large dipoles more than r²SCAN's do, so it probably exaggerates differences between layers. The slab's free faces can set its gap. The melt's height is fixed by an assumed volume for each oxide, which the added thickness mostly repeats.", "note": "This is one small glass. Its step scatters from glass to glass by 0.6 to 1.2 V, depending on the layer, so only the mean of many is a prediction. A state's shares are as the DFT code divides it among the atoms, and another division would give other shares.", "zero_of_the_shifts": "The blank only adds HfO₂ to HfO₂, which should shift nothing, yet its vacuum step lies 0.26 ± 0.05 V from that of the stack with no layer, for an unknown cause. So the zero of these shifts is unsure by about that much, and those from the blank were mostly more negative than the measured ones.", "threshold_shift_of_all_cells_V": {"mean": -0.518, "standard_error": 0.067, "cells": 126, "mean_from_the_stack_with_no_layer": -0.249}, "r2SCAN": {"vacuum_step_hafnia_less_silica_eV": -2.436, "slab_gap_eV": 1.389, "highest_filled_state_shares": {"O": 0.94, "Si": 0.03, "Hf": 0.0, "Ac": 0.02, "Ce": 0.0}, "lowest_empty_state_shares": {"O": 0.05, "Si": 0.0, "Hf": 0.0, "Ac": 0.0, "Ce": 0.94}, "threshold_shift_V": 0.866, "largest_force_left_eV_per_angstrom": 0.106, "dopants": {"Ac": {"effective_coordination_number": 5.54, "oxygen_bond_angstrom": 2.521, "share_of_its_oxygens_on_Si": 0.42, "share_of_its_oxygens_on_Hf": 0.52}, "Ce": {"effective_coordination_number": 5.45, "oxygen_bond_angstrom": 2.29, "share_of_its_oxygens_on_Si": 0.67, "share_of_its_oxygens_on_Hf": 0.25}}, "Si_O_Si_bridges": 40, "oxygens_on_one_Si": 16, "O_O_bonds": 0}, "structure_from_the_learned_potentials": {"cell_angstrom": [10.5, 10.5, 30.0], "elements": "O Si Si O O Si Si O O Si O O O O O O Si Si O O O O O Si O O O O O Si O O Si Si Si O O O O O Si O Si O O Si O Si O O O O O O Si Si Si O Si O Si O O O O O Si Si Si O O O O O O O Hf O O Hf Hf O Hf O Hf O O Hf O O O Hf O O Hf O Hf O O Hf O O O O Hf O O O Hf Hf O O O Hf O Hf O Hf O O O Hf O Hf O Hf O O O Hf O O Hf O O Hf O Hf O O O Hf O O O O Ac O Ac O Ac Ac Ac Ce O O O O O O Ce Ac O O O", "tags": "011101101001001000001100111100000101100011010011010001100011010011011000122121121211212112122221111211222212211222212111211221121211122122112122111111111111111111111", "positions_angstrom": [[3.617, 1.126, 7.501], [8.69, 1.111, 12.221], [8.26, 0.711, 16.194], [8.499, 1.119, 10.578], [2.63, 7.328, 5.674], [4.423, 5.287, 16.442], [1.702, 1.235, 10.934], [6.095, 4.151, 5.911], [4.086, 8.791, 10.936], [1.507, 3.139, 6.297], [9.418, 0.23, 6.128], [10.405, 6.658, 11.303], [2.141, 4.634, 6.058], [0.182, 6.115, 6.12], [5.977, 2.805, 10.268], [10.441, 2.784, 5.964], [6.279, 2.517, 6.101], [1.749, 6.162, 6.45], [7.219, 9.412, 6.979], [8.988, 1.961, 8.051], [1.932, 10.254, 11.643], [5.577, 6.135, 17.135], [2.459, 2.173, 5.4], [8.832, 9.543, 7.08], [10.37, 5.017, 14.319], [1.815, 8.153, 10.092], [5.653, 6.75, 11.163], [4.769, 3.072, 13.589], [9.32, 8.074, 6.684], [2.61, 7.685, 8.77], [4.846, 8.746, 6.441], [6.202, 2.205, 7.7], [6.778, 5.261, 6.901], [6.98, 6.25, 11.918], [9.443, 6.507, 7.056], [0.434, 1.164, 9.914], [6.478, 9.756, 11.602], [1.699, 2.822, 7.892], [9.465, 6.393, 8.687], [7.808, 2.2, 5.649], [5.557, 4.387, 14.057], [4.322, 3.674, 16.682], [3.26, 8.761, 6.217], [8.057, 5.704, 10.86], [5.09, 1.649, 5.384], [9.194, 1.832, 6.426], [2.995, 1.494, 9.951], [2.513, 8.752, 11.419], [9.324, 9.931, 8.579], [7.673, 7.55, 12.732], [3.969, 6.852, 9.083], [2.619, 8.9, 7.695], [6.53, 4.688, 8.401], [2.288, 8.008, 12.838], [7.823, 8.96, 11.763], [3.077, 2.262, 8.528], [6.088, 8.315, 7.347], [6.265, 6.781, 6.857], [9.205, 6.751, 10.256], [6.864, 0.181, 15.558], [3.602, 1.123, 5.87], [1.956, 2.207, 12.158], [8.343, 5.433, 6.557], [1.749, 6.509, 8.057], [8.925, 9.946, 12.536], [6.573, 5.111, 12.98], [5.746, 3.326, 8.778], [9.441, 0.93, 9.265], [4.986, 7.706, 10.07], [5.972, 8.356, 8.98], [3.092, 10.142, 5.367], [4.138, 3.494, 8.628], [3.844, 7.652, 19.341], [0.266, 7.872, 22.61], [0.315, 9.623, 24.564], [2.909, 5.892, 16.871], [1.681, 9.621, 23.089], [3.662, 4.799, 19.588], [4.246, 9.848, 20.345], [6.93, 2.614, 23.108], [0.324, 8.805, 17.001], [5.519, 0.869, 22.619], [7.733, 2.501, 18.934], [4.077, 1.01, 17.304], [9.522, 4.365, 24.2], [7.731, 2.077, 16.968], [8.374, 9.619, 24.63], [0.07, 4.551, 20.444], [9.381, 1.365, 15.22], [8.041, 4.364, 22.821], [6.733, 8.196, 18.907], [6.93, 6.115, 23.107], [3.117, 9.619, 24.624], [8.376, 6.119, 24.63], [1.681, 2.62, 23.087], [6.763, 9.624, 21.012], [5.511, 8.01, 20.439], [0.856, 9.415, 15.077], [9.443, 9.537, 20.746], [6.933, 9.616, 23.103], [6.63, 0.694, 18.939], [9.377, 8.126, 18.582], [5.56, 2.615, 24.58], [5.514, 4.364, 22.621], [1.68, 6.121, 23.089], [2.796, 7.872, 22.805], [6.773, 2.58, 20.964], [8.044, 7.866, 22.816], [9.52, 7.867, 24.199], [5.33, 4.182, 20.483], [6.204, 6.104, 20.797], [5.516, 7.86, 22.621], [8.374, 2.614, 24.633], [9.522, 0.868, 24.198], [5.561, 6.113, 24.58], [10.446, 7.804, 20.473], [0.264, 4.37, 22.608], [5.475, 0.89, 20.552], [6.389, 4.023, 18.828], [8.998, 10.074, 17.126], [0.317, 2.62, 24.565], [2.677, 9.467, 19.166], [4.231, 2.387, 20.248], [4.263, 4.368, 24.202], [5.559, 9.617, 24.571], [0.473, 4.954, 16.308], [1.044, 2.665, 20.807], [2.798, 0.869, 22.803], [1.51, 9.546, 20.931], [4.263, 7.868, 24.202], [1.467, 6.17, 20.859], [1.461, 0.589, 18.879], [0.261, 0.755, 20.506], [2.794, 4.373, 22.806], [0.316, 6.119, 24.566], [8.12, 9.684, 19.2], [0.269, 0.874, 22.608], [4.264, 0.867, 24.2], [9.152, 1.107, 19.43], [9.088, 3.836, 19.411], [8.047, 0.867, 22.813], [2.516, 6.21, 18.913], [3.118, 2.62, 24.616], [3.117, 6.122, 24.621], [9.334, 6.181, 20.541], [0.947, 4.871, 18.527], [10.424, 7.342, 13.489], [1.266, 7.932, 18.874], [2.667, 2.71, 18.284], [0.243, 7.056, 16.166], [1.297, 1.415, 14.294], [5.23, 1.351, 11.843], [7.736, 5.998, 18.228], [5.24, 1.678, 15.805], [9.1, 4.599, 16.59], [3.78, 0.378, 14.44], [8.493, 8.242, 10.451], [7.398, 1.787, 12.941], [1.316, 3.151, 16.094], [2.382, 9.192, 17.146], [8.688, 3.399, 14.501], [3.362, 8.741, 15.062], [6.649, 3.791, 15.126], [9.902, 2.005, 12.786], [4.597, 5.512, 14.782]]}, "structure_after_r2SCAN": {"cell_angstrom": [10.5, 10.5, 30.0], "elements": "O Si Si O O Si Si O O Si O O O O O O Si Si O O O O O Si O O O O O Si O O Si Si Si O O O O O Si O Si O O Si O Si O O O O O O Si Si Si O Si O Si O O O O O Si Si Si O O O O O O O Hf O O Hf Hf O Hf O Hf O O Hf O O O Hf O O Hf O Hf O O Hf O O O O Hf O O O Hf Hf O O O Hf O Hf O Hf O O O Hf O Hf O Hf O O O Hf O O Hf O O Hf O Hf O O O Hf O O O O Ac O Ac O Ac Ac Ac Ce O O O O O O Ce Ac O O O", "tags": "011101101001001000001100111100000101100011010011010001100011010011011000122121121211212112122221111211222212211222212111211221121211122122112122111111111111111111111", "positions_angstrom": [[3.617, 1.126, 7.501], [8.666, 0.894, 12.194], [8.304, 0.181, 15.941], [8.437, 1.001, 10.566], [2.63, 7.328, 5.674], [4.436, 4.859, 16.268], [1.675, 1.218, 10.907], [6.095, 4.151, 5.911], [4.086, 8.814, 10.884], [1.507, 3.139, 6.297], [9.418, 0.23, 6.128], [10.422, 6.499, 11.253], [2.141, 4.634, 6.058], [0.182, 6.115, 6.12], [5.985, 2.78, 10.253], [10.441, 2.784, 5.964], [6.279, 2.517, 6.101], [1.749, 6.162, 6.45], [7.219, 9.412, 6.979], [8.988, 1.961, 8.051], [1.929, 10.222, 11.626], [5.542, 5.734, 17.005], [2.459, 2.173, 5.4], [8.832, 9.543, 7.08], [10.396, 4.56, 14.231], [1.787, 8.141, 10.075], [5.649, 6.7, 11.141], [4.852, 2.731, 13.52], [9.32, 8.074, 6.684], [2.61, 7.685, 8.77], [4.846, 8.746, 6.441], [6.202, 2.205, 7.7], [6.778, 5.261, 6.901], [6.963, 6.072, 11.838], [9.443, 6.507, 7.056], [0.398, 1.156, 9.914], [6.47, 9.512, 11.662], [1.699, 2.822, 7.892], [9.465, 6.393, 8.687], [7.808, 2.2, 5.649], [5.617, 4.083, 13.911], [4.393, 3.24, 16.473], [3.26, 8.761, 6.217], [8.047, 5.562, 10.779], [5.09, 1.649, 5.384], [9.194, 1.832, 6.426], [2.976, 1.46, 9.929], [2.517, 8.723, 11.382], [9.324, 9.931, 8.579], [7.692, 7.314, 12.728], [3.969, 6.852, 9.083], [2.619, 8.9, 7.695], [6.53, 4.688, 8.401], [2.373, 7.902, 12.761], [7.832, 8.746, 11.793], [3.077, 2.262, 8.528], [6.088, 8.315, 7.347], [6.265, 6.781, 6.857], [9.201, 6.63, 10.248], [6.902, -0.369, 15.349], [3.602, 1.123, 5.87], [1.922, 2.164, 12.143], [8.343, 5.433, 6.557], [1.749, 6.509, 8.057], [8.946, 9.754, 12.492], [6.498, 4.878, 12.796], [5.746, 3.326, 8.778], [9.411, 0.917, 9.263], [4.998, 7.692, 10.065], [5.972, 8.356, 8.98], [3.092, 10.142, 5.367], [4.138, 3.494, 8.628], [3.933, 7.174, 19.181], [0.401, 7.409, 22.343], [0.45, 9.16, 24.298], [2.884, 5.382, 16.674], [1.816, 9.158, 22.823], [3.784, 4.332, 19.349], [4.392, 9.4, 20.066], [7.064, 2.152, 22.842], [0.451, 8.375, 16.823], [5.653, 0.406, 22.353], [7.854, 2.044, 18.632], [4.22, 0.537, 17.118], [9.656, 3.902, 23.934], [7.774, 1.603, 16.648], [8.508, 9.156, 24.364], [0.154, 4.085, 20.204], [9.46, 0.833, 15.018], [8.176, 3.901, 22.555], [6.815, 7.781, 18.643], [7.064, 5.652, 22.841], [3.251, 9.156, 24.358], [8.51, 5.656, 24.363], [1.815, 2.157, 22.821], [6.896, 9.174, 20.761], [5.629, 7.56, 20.174], [0.878, 8.98, 14.96], [9.572, 9.106, 20.53], [7.068, 9.154, 22.837], [6.757, 0.253, 18.673], [9.472, 7.671, 18.412], [5.694, 2.152, 24.314], [5.649, 3.901, 22.355], [1.814, 5.658, 22.823], [2.93, 7.409, 22.539], [6.913, 2.116, 20.699], [8.179, 7.404, 22.55], [9.654, 7.404, 23.933], [5.463, 3.719, 20.201], [6.345, 5.645, 20.514], [5.65, 7.397, 22.355], [8.509, 2.151, 24.367], [9.656, 0.405, 23.932], [5.695, 5.65, 24.314], [10.561, 7.36, 20.229], [0.399, 3.907, 22.342], [5.606, 0.443, 20.281], [6.489, 3.536, 18.538], [9.038, 9.586, 16.921], [0.452, 2.158, 24.299], [2.827, 8.998, 18.888], [4.357, 1.934, 20.04], [4.398, 3.906, 23.936], [5.694, 9.154, 24.304], [0.602, 4.505, 16.154], [1.166, 2.184, 20.534], [2.933, 0.406, 22.537], [1.664, 9.102, 20.686], [4.398, 7.405, 23.936], [1.588, 5.708, 20.632], [1.487, 0.023, 18.549], [0.379, 0.277, 20.227], [2.929, 3.91, 22.54], [0.45, 5.656, 24.3], [8.234, 9.239, 18.97], [0.404, 0.412, 22.342], [4.399, 0.404, 23.934], [9.27, 0.664, 19.164], [9.133, 3.398, 19.245], [8.181, 0.404, 22.547], [2.614, 5.744, 18.725], [3.252, 2.157, 24.35], [3.252, 5.659, 24.355], [9.46, 5.736, 20.327], [1.039, 4.394, 18.35], [10.522, 7.02, 13.461], [1.389, 7.477, 18.653], [2.74, 2.234, 18.08], [0.25, 6.59, 16.08], [1.379, 0.99, 14.148], [5.233, 1.13, 11.664], [7.825, 5.57, 18.016], [5.344, 1.29, 15.571], [9.241, 4.019, 16.5], [3.934, 0.055, 14.283], [8.479, 8.102, 10.449], [7.392, 1.523, 12.987], [1.404, 2.693, 15.952], [2.58, 8.622, 16.901], [8.774, 2.97, 14.47], [3.688, 8.327, 14.872], [6.751, 3.597, 14.985], [9.879, 1.817, 12.72], [4.595, 5.169, 14.627]]}, "run_times": ["melt and quench of 2 cells with the learned potential PET-MAD, 64 runs (165 atoms): 2,107 to 7,137 s each on 4 vCPUs (AMD EPYC, Intel Xeon).", "r²SCAN relaxation, 128 runs (165 atoms): 450 to 18,720 s each on 16 vCPUs (AMD EPYC, Intel Xeon).", "HSE06 single point, 4 runs (165 atoms): 809 to 3,202 s each on 16 vCPUs (AMD EPYC, Intel Xeon)."]}